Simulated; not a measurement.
{"formula": "RuIn3", "space_group": "P4_2/mnm", "property": "sound speeds, the Debye temperature, and rough estimates of the thermal conductivity", "method": {"name": "Christoffel's equation for sound, starting from the crystal as relaxed in SCAN", "program": "VASP 6.6.1", "run_in": "SCAN", "by_quantity": ["Debye temperature, longitudinal speed of sound, transverse speed of sound: SCAN, from the elastic constants"], "in_general": "The elastic constants, from strained cells in the ground state's own method, give the speeds and the Debye temperature. Cahill's model gives the conductivity of a glass, and Slack's formula a rough one for the crystal, with no scattering calculated and the anharmonicity guessed from Poisson's ratio. In our test on 51 measured crystals, with r²SCAN's elastic constants, Slack's was typically off by a factor of 2.6, either way. The ground state's own program gives the stresses. Our own scripts fit the elastic constants to them, and apply the published formulas."}, "values": {"longitudinal_sound_speed_of_a_polycrystal_in_km/s": 4.53, "shear_sound_speed_of_a_polycrystal_in_km/s": 2.58, "Debye_mean_of_the_sound_speeds_in_km/s": 2.85, "highest_sound_speed_in_any_direction_in_km/s": 4.77, "lowest_sound_speed_in_any_direction_in_km/s": 2.11, "acoustic_impedance_of_a_polycrystal_in_MRayl": 37.8, "Debye_temperature_from_the_elastic_constants_in_K": 302, "least_lattice_thermal_conductivity_at_300_K_by_Cahill's_model_in_W/(m_K)": 0.64, "lattice_thermal_conductivity_at_300_K_by_Slack's_formula_in_W/(m_K)": 6.0}, "structure": {"cell": {"a": 6.985, "c": 7.272}, "sites": [["Ru", "4f", 0.1564, 0.1564, 0], ["In", "4c", 0, 0.5, 0], ["In", "8j", 0.345, 0.345, 0.2635]], "relaxed_in": "SCAN", "starting_structure": "a calculated one from the Materials Project"}, "notes_on_the_results": {"notes": ["Sound, from the elastic constants by VASP's SCAN: in a polycrystal 4.53 km/s lengthwise and 2.58 in shear, from a bulk modulus of 97.4 GPa, a shear modulus of 55.4 GPa and a density of 8.34 g/cm³. Its acoustic impedance is 37.8 MRayl.", "The three waves' speeds in km/s are 4.50, 2.85 and 2.83 along a; 3.90, 2.85 and 2.85 along c. Over all directions they range from 2.11 to 4.77.", "Debye temperature: 302 K, from a mean speed of 2.85 km/s, which is over the single crystal's directions and weights the slowest waves most.", "Cahill's model gives 0.64 W/(m K) at 300 K for the conductivity that its lattice would have as a glass, which is roughly the least that it could have.", "Slack's formula gives 6 W/(m K) at 300 K, for 16 atoms in the primitive cell and a Grüneisen parameter of 1.55, which is only guessed from Poisson's ratio, 0.26. No scattering of phonons was calculated."]}, "run_times": {"this_calculation": ["The learned potential PET-OMat, finite-difference Hessian to precondition DFT's relaxation, 5 runs (16 atoms): 10 to 14 s each on 4 vCPUs, summing to 56 s.", "VASP, SCAN relaxation in a fixed cell for the elastic constants, 2 runs (16 atoms, 150 k-points): 27 min (4 steps) and 63 min (9 steps) on 32 vCPUs (Intel Xeon).", "VASP, SCAN relaxation in a fixed cell for the elastic constants, 3 runs (16 atoms, 150 k-points): from 14 min (2 steps) to 27 min (4 steps) on 16 vCPUs, summing to 61 min.", "Together these used 64 vCPU-hours."]}}